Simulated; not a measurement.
{"formula": "CuZn2AlSe4", "space_group": "I-42m", "property": "second-order optical susceptibility", "method": {"name": "r²SCAN perturbation theory to third order, for the electrons at low frequency with the ions held", "program": "The DFT code, with our own scripts for the figures over directions", "known_error": "In our tests on CdTe, ZnGeP₂, GaAs and ZnO, whose gaps in r²SCAN are under 1.5 eV, the largest entries were 1.2, 1.2, 1.35 and 3.2 times those measured with infrared light (ZnO's by Zu et al., arXiv:2304.14532), and a smaller entry was far rougher."}, "notes": ["The response has local fields but no excitons, and keeps r²SCAN's own gap, which is about 1.5 eV on its k-mesh, though a mesh can miss the band edges.", "d is half of χ⁽²⁾, in Voigt's notation with x, y and z along a, b and c. Symmetry, and Kleinman's at low frequency, gives the entries that aren't listed, and all change sign in the inverted crystal.", "A powder's d is Kurtz and Perry's root mean square over orientations, which ignores phase matching. The largest d is a size, without its sign.", "Miller's ratio is the powder's d over the cube of the mean linear susceptibility.", "A direction in square brackets is a lattice vector's.", "The remaining notes are on the crystal's structure and ground state.", "r²SCAN puts Cu's and Ag's filled d levels too high, so such a compound's gap is typically 0.6 to 1.1 eV too narrow, and can close."], "caution": "Some of these results are doubtful; see the notes after them.", "values": {"powder_d_pm_per_V": 11.4, "largest_d_with_pump_and_harmonic_polarised_alike_pm_per_V": 15.5, "light_polarised_for_that_d": "along [221]", "d_pm_per_V": {"d14": -13.5}, "refractive_indices_for_light_polarised": {"across c": 2.595, "along c": 2.59}, "miller_ratio_pm_per_V": 0.061}, "structure": {"cell": {"a": 5.631, "c": 11.186}, "sites": [["Cu", "2a", 0, 0, 0], ["Zn", "4d", 0, 0.5, 0.25], ["Al", "2b", 0, 0, 0.5], ["Se", "8i", 0.2486, 0.2486, 0.3782]], "relaxed_in": "r²SCAN", "starting_structure": "a calculated one, made by putting other elements into a structure from the Materials Project or the Crystallography Open Database and relaxing it with the learned potential PET-OMat"}, "ground_state": {"method": "r²SCAN", "program": "dft", "energy_above_hull_meV_per_atom": 0, "magnetic_order": "none"}, "notes_on_the_results": {"notes": ["The k-points, the basis and the real-space grids leave an error of up to about 11% of the largest entry of χ⁽²⁾. That is the program's own bound, whose part from the k-points was 2 to 25 times the true error in our tests. Where copper's 3d shell is filled, it lies too high in r²SCAN, which tends to make the gap far too narrow, so the electrons' response may be several times too large."]}, "run_times": {"this_property": ["r²SCAN DFPT Raman tensors and χ⁽²⁾ with their ground state (8 atoms, 4×4×4 k-mesh, 8×8×8 k-mesh for the field's response in a reduced basis): 15 min on 16 vCPUs (Intel Xeon)."]}}